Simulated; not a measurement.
{"formula": "Mg2InTaN4", "space_group": "I-42m", "property": "piezoelectric response", "method": {"name": "r²SCAN, from the Berry phases and stresses of strained cells, the Born charges and the vibrations at Γ, at 0 K", "program": "dft", "known_error": "In our tests of r²SCAN on three crystals like wurtzite, d₃₃ was 2 to 20% from the measured one, and a soft crystal's coefficients, or those whose electrons' and atoms' parts largely cancel, can be much further off."}, "notes": ["The coefficients are the independent ones of one domain, in Voigt's notation, with x along a and y in the plane of a and b. e is for a held strain, and d for a free crystal. Both change sign in the inverted crystal.", "The values leave out spin–orbit coupling.", "The remaining notes are on the crystal's structure and ground state.", "The gap in r²SCAN is typically 20 to 30% too narrow, by our tests."], "values": {"largest_longitudinal_e_C_per_m2": 0.43, "largest_longitudinal_d_pC_per_N": 2.4, "largest_shear_d_pC_per_N": 4.8, "size_of_hydrostatic_d_pC_per_N": 0.0, "largest_longitudinal_g_mV_m_per_N": 27.2, "largest_thickness_coupling_k2_percent": 0.8, "largest_shear_thickness_coupling_k2_percent": 1.9, "largest_clamped_film_e31f_C_per_m2": 0.42, "largest_harvesting_figure_GPa": 2.3, "e_C_per_m2": {"e14": -0.34, "e36": -0.42}, "d_pC_per_N": {"d14": -3.9, "d36": -4.8}, "elastic_constants_GPa": {"C11": 200, "C12": 119, "C13": 114, "C33": 176, "C44": 88.9, "C66": 86.9}}, "structure": {"cell": {"a": 4.803, "c": 9.515}, "sites": [["Mg", "4d", 0, 0.5, 0.25], ["In", "2a", 0, 0, 0], ["Ta", "2b", 0, 0, 0.5], ["N", "8i", 0.2306, 0.2306, 0.3781]], "relaxed_in": "r²SCAN", "starting_structure": "a calculated one from the Alexandria database"}, "ground_state": {"method": "r²SCAN", "program": "dft", "energy_above_hull_meV_per_atom": 66, "magnetic_order": "none"}, "notes_on_the_results": {"notes": ["The longitudinal e is largest in size along (x, y, z) = (0.58, 0.58, 0.58), at −0.43 C/m². Of that, +1.01 comes from the electrons with the atoms held, and −1.44 from the atoms' shifts.", "A plate's most nearly longitudinal thickness vibration has a coupling k² of up to 0.8%, with the plate's normal along (x, y, z) = (0.56, 0.56, 0.61). Along it, the static permittivity with the cell held is 9.8, and the stiffness against stretching is 258 GPa. A shear thickness vibration's k² is up to 1.9%, with the normal along (x, y, z) = (0.69, 0.00, 0.72). Its motion is along (x, y, z) = (0.00, 1.00, 0.00), with an e of 0.38 C/m² in size and a stiffness at zero field of 88.0 GPa. The static permittivity along that normal is 9.5.", "In a film that its substrate holds in the plane, the transverse coefficient e₃₁,f, which is the charge on its faces for a stretch in the plane, is up to 0.42 C/m² in size, with the film's normal along c. With that normal, e₃₁,f is −0.42 C/m² for a stretch along (x, y, z) = (0.71, 0.71, 0.00), against +0.42 for one across that. Of the −0.42, +0.73 comes from the electrons with the atoms held, and −1.15 from the atoms' shifts, to which the vibration at 489 cm⁻¹ (84% N and 12% Mg, by kinetic energy) gives −0.68. The harvesting figure e₃₁,f²/ε is up to 2.3 GPa, with the normal along c, where the film's relative permittivity is 8.6.", "In size, the largest longitudinal d is 2.4 pC/N, along (x, y, z) = (0.58, 0.58, 0.58). The largest voltage coefficient g of a plate with electrodes on its faces, which is d over the free crystal's permittivity, both along its normal, is 27.2 mV m/N, along (x, y, z) = (0.56, 0.56, 0.60). The largest shear coefficient of any cut is 4.8 pC/N in size, with the field along c, and the shear in the plane normal to the field. The crystal isn't polar, so an equal pressure on all sides gives no polarisation."]}, "run_times": {"this_property": ["r²SCAN DFPT Γ-point phonons, permittivity and Born charges with their ground state (8 atoms, 128 k-points, further k-points of its own for the field's response): 28 s on 16 vCPUs (Intel Xeon).", "r²SCAN single point with Berry-phase polarisation, 5 runs (8 atoms, 5×5×5 k-mesh): 8 to 15 s each on 4 vCPUs (Intel Xeon), summing to 52 s.", "Together these used 11 vCPU-minutes."]}}